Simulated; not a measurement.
{"formula": "Ba2RuIrSi2", "space_group": "P-4m2", "property": "Mössbauer parameters", "of": {"nucleus": "193Ir"}, "method": {"name": "r²SCAN+rVV10", "program": "dft", "known_error": "These runs use the DFT code's usual PAW data, as the ground state did."}, "notes": ["The hyperfine field rests on the calculated magnetic order, leaves out its orbital and dipolar parts, which can be as large, and isn't given as a value. It has hardly been tested at this nucleus, and may be several times off.", "Spin–orbit coupling is left out, which can move the gradients at and beside Ir. In our tests it moved some heavy elements' by next to nothing, and Bi's in Bi₂Se₃ by over half.", "The gradients are those of the magnetic state, whose order, uneven filling of the orbitals or slight distortion can give a site a gradient or an asymmetry that the structure's symmetry forbids.", "The remaining notes are on the crystal's structure and ground state.", "r²SCAN+rVV10 can give a metal moments that are too large, or that the real one lacks, and can choose the wrong order."], "values": {"sites": {"Ir": {"isomer_shift_mm_per_s": 0.23, "quadrupole_splitting_mm_per_s": 3.7, "Vzz_1e21_V_per_m2": 24.0, "asymmetry": 0, "Vzz_axis": "along c", "contact_hyperfine_field_T": null}}}, "structure": {"cell": {"a": 4.198, "c": 9.465}, "sites": [["Ba", "2g", 0, 0.5, 0.2906], ["Ru", "1a", 0, 0, 0], ["Ir", "1b", 0.5, 0.5, 0], ["Si", "2g", 0, 0.5, 0.8828]], "relaxed_in": "r²SCAN+rVV10", "starting_structure": "a calculated one from the Open Quantum Materials Database"}, "ground_state": {"method": "r²SCAN+rVV10", "program": "dft", "energy_above_hull_meV_per_atom": 0, "magnetic_order": "ferromagnetic", "kind_of_order_is_decided_in_this_method": false}, "notes_on_the_results": {"notes": ["The parameters are for atoms at rest. Velocities are for the γ ray of 73 keV. The splitting has the sign of eQVzz, for the ground level's tabulated quadrupole moment Q of +751 mb (Stone, IAEA, INDC(NDS)-0833, 2021).", "At Ir the calculation gives a contact hyperfine field of −13.9 T, counted as positive along the crystal's net spin moment.", "By Löwdin's projections in the DFT code, Ir's d orbitals hold 8.11 electrons, and dxy + dx²−y² − (dxz + dyz)/2 − dz² is −0.22, with z along the axis of Vzz. These counts move charge from anions to cations, so they compare only between sites with like neighbours, and to about 0.03 electron. A positive imbalance makes Vzz more positive, but uneven p orbitals, which aren't counted, often outweigh it.", "The isomer shift is against Ir metal, from the density at the nucleus by a straight line that is fitted to the measured shifts of 7 sites. So few sites make the known error itself unsure, and five of them are complex ions, which we calculated in salts of our own choice."]}, "run_times": {"this_property": ["r²SCAN+rVV10 single point with electric field gradients (6 atoms, 2,352 k-points, spin-polarised): 2.7 min on 4 vCPUs (Intel Xeon).", "r²SCAN+rVV10 single point with electric field gradients on a coarser k-mesh as a check (6 atoms, 1,152 k-points, spin-polarised): 3.8 min on 4 vCPUs (Intel Xeon).", "r²SCAN+rVV10 single point (6 atoms, 576 k-points, spin-polarised): 88 s on 4 vCPUs (AMD EPYC).", "Together these used 32 vCPU-minutes."]}}